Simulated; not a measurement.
{"formula": "CaAl2Se2S2", "space_group": "Cccm", "property": "infrared spectrum", "method": {"name": "r²SCAN, from the harmonic vibrations at Γ and the Born charges", "program": "dft", "known_error": "In our tests of r²SCAN on 200 measured infrared and Raman lines of 41 crystals, half of the frequencies were within 1.6% and nine in ten within 7%, soft ones worst, but no intensity was compared with a measurement."}, "notes": ["By symmetry, the optical modes are 5Ag + 6B1g + 5B2g + 5B3g, seen in Raman spectra alone; 3B1u + 6B2u + 6B3u, seen in infrared spectra alone; and 3Au, seen in neither.", "Only a few kinds of bond are examined in naming a mode's motion, so it may also stretch others.", "The lines are at their harmonic, transverse frequencies. Stability away from Γ wasn't calculated. Intensities are areas, averaged over directions and for a mole of the formula as it's written. A relative one has the largest as 100, and is null where symmetry forbids the line. Brackets give the direction of the field that is absorbed. Only the main shares of the kinetic energy are given.", "The remaining notes are on the crystal's structure and ground state.", "The gap in r²SCAN is typically 20 to 30% too narrow, by our tests."], "values": {"infrared_active_lines": 15, "strongest_line_cm-1": 378, "its_intensity_km_per_mol": 973, "total_intensity_km_per_mol": 2910, "highest_polar_longitudinal_frequency_cm-1": 487, "lines": [{"frequency_cm-1": 59, "symmetry": "B3u (∥ a)", "relative_intensity": 0, "raman_active": false, "kinetic_energy": "Se 61%, S 21%, Al 15%"}, {"frequency_cm-1": 65, "symmetry": "B2g", "relative_intensity": null, "raman_active": true, "kinetic_energy": "Se 74%, Ca 18%"}, {"frequency_cm-1": 74, "symmetry": "B3g", "relative_intensity": null, "raman_active": true, "kinetic_energy": "Ca 54%, Se 45%"}, {"frequency_cm-1": 81, "symmetry": "B2u (∥ b)", "relative_intensity": 0, "raman_active": false, "kinetic_energy": "Se 51%, S 26%, Al 23%"}, {"frequency_cm-1": 88, "symmetry": "B3g", "relative_intensity": null, "raman_active": true, "kinetic_energy": "Se 64%, Ca 26%"}, {"frequency_cm-1": 97, "symmetry": "Au", "relative_intensity": null, "raman_active": false, "kinetic_energy": "Se 71%, Al 22%"}, {"frequency_cm-1": 101, "symmetry": "B3u (∥ a)", "relative_intensity": 8, "raman_active": false, "kinetic_energy": "Ca 75%"}, {"frequency_cm-1": 114, "symmetry": "B1u (∥ c)", "relative_intensity": 20, "raman_active": false, "kinetic_energy": "Ca 85%"}, {"frequency_cm-1": 126, "symmetry": "B3g", "relative_intensity": null, "raman_active": true, "kinetic_energy": "Se 67%, Ca 19%"}, {"frequency_cm-1": 131, "symmetry": "B2g", "relative_intensity": null, "raman_active": true, "kinetic_energy": "Se 66%, Al 17%, Ca 16%"}, {"frequency_cm-1": 143, "symmetry": "B2g", "relative_intensity": null, "raman_active": true, "kinetic_energy": "S 78%, Ca 20%"}, {"frequency_cm-1": 145, "symmetry": "B3g", "relative_intensity": null, "raman_active": true, "kinetic_energy": "S 93%"}, {"frequency_cm-1": 145, "symmetry": "B2u (∥ b)", "relative_intensity": 11, "raman_active": false, "kinetic_energy": "Ca 51%, S 27%, Al 17%"}, {"frequency_cm-1": 154, "symmetry": "B1g", "relative_intensity": null, "raman_active": true, "kinetic_energy": "Ca 92%"}, {"frequency_cm-1": 160, "symmetry": "B2g", "relative_intensity": null, "raman_active": true, "kinetic_energy": "Ca 46%, Se 35%, S 16%"}, {"frequency_cm-1": 162, "symmetry": "B2u (∥ b)", "relative_intensity": 16, "raman_active": false, "kinetic_energy": "Se 45%, Ca 34%"}, {"frequency_cm-1": 162, "symmetry": "B3u (∥ a)", "relative_intensity": 2, "raman_active": false, "kinetic_energy": "Se 39%, S 33%, Al 19%"}, {"frequency_cm-1": 175, "symmetry": "B1g", "relative_intensity": null, "raman_active": true, "kinetic_energy": "S 47%, Al 47%"}, {"frequency_cm-1": 179, "symmetry": "Au", "relative_intensity": null, "raman_active": false, "kinetic_energy": "S 87%"}, {"frequency_cm-1": 179, "symmetry": "Ag", "relative_intensity": null, "raman_active": true, "kinetic_energy": "Al 51%, S 49%"}, {"frequency_cm-1": 188, "symmetry": "B1u (∥ c)", "relative_intensity": 12, "raman_active": false, "kinetic_energy": "S 78%, Se 19%"}, {"frequency_cm-1": 194, "symmetry": "B1g", "relative_intensity": null, "raman_active": true, "kinetic_energy": "Se 88%"}, {"frequency_cm-1": 199, "symmetry": "Ag", "relative_intensity": null, "raman_active": true, "kinetic_energy": "Se 89%"}, {"frequency_cm-1": 234, "symmetry": "B3u (∥ a)", "relative_intensity": 2, "raman_active": false, "kinetic_energy": "S 46%, Se 42%"}, {"frequency_cm-1": 241, "symmetry": "B2u (∥ b)", "relative_intensity": 2, "raman_active": false, "kinetic_energy": "Se 48%, S 41%"}, {"frequency_cm-1": 300, "symmetry": "B3g", "relative_intensity": null, "raman_active": true, "kinetic_energy": "Al 82%, Se 18%", "motion": "stretches Al–Se"}, {"frequency_cm-1": 303, "symmetry": "B2g", "relative_intensity": null, "raman_active": true, "kinetic_energy": "Al 77%, Se 23%", "motion": "stretches Al–Se"}, {"frequency_cm-1": 322, "symmetry": "Ag", "relative_intensity": null, "raman_active": true, "kinetic_energy": "S 68%, Al 24%"}, {"frequency_cm-1": 330, "symmetry": "B1g", "relative_intensity": null, "raman_active": true, "kinetic_energy": "S 74%, Al 19%"}, {"frequency_cm-1": 365, "symmetry": "B1u (∥ c)", "relative_intensity": 51, "raman_active": false, "kinetic_energy": "Al 80%, Se 18%", "motion": "stretches Al–Se"}, {"frequency_cm-1": 369, "symmetry": "Ag", "relative_intensity": null, "raman_active": true, "kinetic_energy": "Al 50%, S 50%", "motion": "stretches Al–S"}, {"frequency_cm-1": 370, "symmetry": "B1g", "relative_intensity": null, "raman_active": true, "kinetic_energy": "S 50%, Al 49%", "motion": "stretches Al–S"}, {"frequency_cm-1": 378, "symmetry": "B3u (∥ a)", "relative_intensity": 100, "raman_active": false, "kinetic_energy": "Al 64%, S 34%", "motion": "stretches Al–S"}, {"frequency_cm-1": 378, "symmetry": "B2u (∥ b)", "relative_intensity": 7, "raman_active": false, "kinetic_energy": "Al 64%, S 34%", "motion": "stretches Al–S"}, {"frequency_cm-1": 409, "symmetry": "Au", "relative_intensity": null, "raman_active": false, "kinetic_energy": "Al 77%, Se 17%", "motion": "stretches Al–Se"}, {"frequency_cm-1": 450, "symmetry": "B2u (∥ b)", "relative_intensity": 46, "raman_active": false, "kinetic_energy": "Al 61%, S 39%", "motion": "stretches Al–S"}, {"frequency_cm-1": 451, "symmetry": "B3u (∥ a)", "relative_intensity": 21, "raman_active": false, "kinetic_energy": "Al 62%, S 38%", "motion": "stretches Al–S"}, {"frequency_cm-1": 481, "symmetry": "Ag", "relative_intensity": null, "raman_active": true, "kinetic_energy": "Al 67%, S 30%", "motion": "stretches Al–S and Al–Se"}, {"frequency_cm-1": 487, "symmetry": "B1g", "relative_intensity": null, "raman_active": true, "kinetic_energy": "Al 73%, S 24%", "motion": "stretches Al–S and Al–Se"}]}, "structure": {"cell": {"a": 6.097, "b": 10.327, "c": 10.559}, "sites": [["Ca", "4a", 0, 0, 0.25], ["Al", "8l", 0.0075, 0.2639, 0], ["Se", "8k", 0.25, 0.25, 0.3289], ["S", "8l", 0.227, 0.0849, 0]], "relaxed_in": "r²SCAN", "starting_structure": "a calculated one, made by putting other elements into a structure from the Materials Project or the Crystallography Open Database and relaxing it with the learned potential PET-OMat"}, "ground_state": {"method": "r²SCAN", "program": "dft", "energy_above_hull_meV_per_atom": 15, "magnetic_order": "none"}, "notes_on_the_results": {"notes": ["The Born charges, as means over directions and each element's atoms, are 2.61 for Ca, 2.48 for Al, −1.79 for Se and −2.00 for S. A line's dipole needn't follow from the mean Born charges, since their principal values run from 2.00 to 2.99 for Ca, from 1.94 to 3.28 for Al, from −2.12 to −1.26 for Se and from −2.39 to −1.66 for S."]}, "run_times": {"this_property": ["r²SCAN DFPT Γ-point phonons, permittivity and Born charges with their ground state (14 atoms, 32 k-points, further k-points of its own for the field's response): 36 s on 16 vCPUs (Intel Xeon)."]}}